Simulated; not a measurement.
{"material": "amorphous Ho₂O₃ on InP", "family": "amorphous insulators on silicon, germanium and other cubic channels", "design": {"channel": "InP", "host": "Ho", "guest": null, "share": 0.4, "nitrogen": 0}, "what": "one periodic stack of partly crystallised Ho₂O₃ and InP(001), with two interfaces", "formula": "Ho54In48O93P40", "method": "A stack is periodic, with two abrupt interfaces on InP(001), and has no native oxide, interlayer, hydrogen or fixed charge. Both of the channel's faces end in In. The insulator has just enough extra anions to take the electrons of the faces' cut bonds. The insulator was melted and quenched between the faces by the learned potential PET-MAD, with every mass set to 25 u, under restraints that keep the channel whole, its back bonds free of anions, the anions apart and the film unpolarised. Then r²SCAN relaxed it for up to about eight steps at one k-point, with the channel's inner planes held, and lined up the two sides by the potentials at their atoms. The insulator's edges are medians over 6 cells of the glass alone, which PET-MAD quenched and r²SCAN relaxed. They are from PBE0 with 1/ε∞ of exact exchange, in one snapshot of PET-MAD's zero-point and 300 K vibrations. The channel's edges are HSE06's at r²SCAN's lattice, with the valence edge raised as spin–orbit coupling raises r²SCAN's. The code is our DFT code, but for the channel's lattice and spin–orbit shift and the glass's ε∞, which are VASP's.", "check_against_measurements": {"summary": "This method failed its check, against internal photoemission from one group on 12 channels and photoemission from seven groups on silicon. Between channels, a change in the insulator's conduction edge over the channel's valence edge was 0.68 eV off (root mean square), where 0.5 was allowed and predicting no change gives 0.70. A change of insulator was 0.69 eV off for electrons, against 0.64, and 0.87 for holes, against 0.92. Without silica, both were about twice as far off as predicting no change. Against internal photoemission, the conduction edges of insulators other than silica lay 0.5 eV too low on silicon, on average, and 0.5 eV too high on germanium. Barriers for holes were 0.7 eV too high on average, and Al₂O₃'s and HfO₂'s on silicon 0.9 to 2.3 eV too high. Nine of the alloy channels weren't compared, SiGe among them. The channel's gap, which the barrier for electrons subtracts, is unchecked, as are the density, the permittivity and the bonds.", "properties": {}}, "known_limit": "Where our DFT code holds a lanthanide's 4f shell in the core, it uses pslibrary's PAW files with an added f projector. That projector was set by agreement with VASP, so a repeat in VASP isn't wholly independent.", "caveats": ["The potential feels no long-range field, and it sets where the ions near the interface end up, and so the interface's dipole. Melting eight pairs again in r²SCAN moved their mean barriers by up to 0.7 eV, and the standard errors leave that out.", "A stack has a gap if r²SCAN gives it over 0.3 eV at its one k-point. The others are averaged in, and the mean is unsound if they are the majority.", "The learned potential treated Ho as Y. DFT has Ho with its 4f shell in the core, so the edges leave out any 4f levels.", "By our own rule, a cell is partly crystallised if its cations' strongest Bragg peak is over half a perfect crystal's. Glassy ones have 0.15 to 0.4 of it, and some lie between.", "The hybrid's gaps of these glasses can miss those of real films by about 2 eV either way. Silica's is 9.9 eV against a measured 8.9 (Afanas'ev and Stesmans, 2000)."], "this_stack": {"electron_barrier_ev": 1.662, "hole_barrier_ev": 2.253, "r2scan_gap_at_one_k_point_ev": 1.779}, "mean_of_all_stacks": {"electron_barrier_ev": 1.942, "hole_barrier_ev": 1.973, "percent_with_a_gap": 100.0}, "partly_crystallised": true, "strongest_bragg_peak_of_the_cations": 0.555, "mean_atom_of_the_channel_faces": {"bonds_to_insulator_anions": 2.5, "bonds_to_insulator_cations": 0.0, "bonds_along_the_face": 0.0, "share_with_under_four_bonds": 0.0}, "largest_force_left_ev_angstrom": 0.094, "quench_ps": 13.8, "structure_from_learned_potential": {"lattice_angstrom": [[11.81, 0.0, 0.0], [0.0, 11.81, 0.0], [0.0, 0.0, 33.252]], "sites_fractional": [["In", 0.0253, 0.0122, 0.4481], ["In", 0.2606, 0.2464, 0.4513], ["In", 0.9928, 0.532, 0.4409], ["In", 0.2639, 0.76, 0.4431], ["In", 0.5033, 0.0148, 0.4352], ["In", 0.7514, 0.2433, 0.4455], ["In", 0.5168, 0.5108, 0.4588], ["In", 0.7464, 0.766, 0.4481], ["P", 0.1279, 0.3826, 0.4054], ["P", 0.3698, 0.1375, 0.3972], ["P", 0.132, 0.8797, 0.4004], ["P", 0.3897, 0.6237, 0.4042], ["P", 0.6271, 0.3805, 0.4049], ["P", 0.883, 0.1202, 0.4022], ["P", 0.6302, 0.8818, 0.3979], ["P", 0.8639, 0.6462, 0.3979], ["In", 0.0069, 0.2564, 0.358], ["In", 0.253, 0.0041, 0.3539], ["In", 0.0036, 0.7554, 0.3546], ["In", 0.2539, 0.5027, 0.3585], ["In", 0.5054, 0.2594, 0.3559], ["In", 0.7562, 0.0042, 0.3546], ["In", 0.5028, 0.7512, 0.356], ["In", 0.7494, 0.5009, 0.3563], ["P", 0.125, 0.125, 0.3108], ["P", 0.375, 0.375, 0.3108], ["P", 0.125, 0.625, 0.3108], ["P", 0.375, 0.875, 0.3108], ["P", 0.625, 0.125, 0.3108], ["P", 0.875, 0.375, 0.3108], ["P", 0.625, 0.625, 0.3108], ["P", 0.875, 0.875, 0.3108], ["In", 0.0, 0.0, 0.2664], ["In", 0.25, 0.25, 0.2664], ["In", 0.0, 0.5, 0.2664], ["In", 0.25, 0.75, 0.2664], ["In", 0.5, 0.0, 0.2664], ["In", 0.75, 0.25, 0.2664], ["In", 0.5, 0.5, 0.2664], ["In", 0.75, 0.75, 0.2664], ["P", 0.125, 0.375, 0.222], ["P", 0.375, 0.125, 0.222], ["P", 0.125, 0.875, 0.222], ["P", 0.375, 0.625, 0.222], ["P", 0.625, 0.375, 0.222], ["P", 0.875, 0.125, 0.222], ["P", 0.625, 0.875, 0.222], ["P", 0.875, 0.625, 0.222], ["In", 0.0, 0.25, 0.1776], ["In", 0.25, 0.0, 0.1776], ["In", 0.0, 0.75, 0.1776], ["In", 0.25, 0.5, 0.1776], ["In", 0.5, 0.25, 0.1776], ["In", 0.75, 0.0, 0.1776], ["In", 0.5, 0.75, 0.1776], ["In", 0.75, 0.5, 0.1776], ["P", 0.125, 0.125, 0.1332], ["P", 0.375, 0.375, 0.1332], ["P", 0.125, 0.625, 0.1332], ["P", 0.375, 0.875, 0.1332], ["P", 0.625, 0.125, 0.1332], ["P", 0.875, 0.375, 0.1332], ["P", 0.625, 0.625, 0.1332], ["P", 0.875, 0.875, 0.1332], ["In", 0.9999, 0.0009, 0.0908], ["In", 0.2596, 0.2426, 0.0874], ["In", 0.9934, 0.5032, 0.0882], ["In", 0.2538, 0.7462, 0.0925], ["In", 0.509, 0.993, 0.0863], ["In", 0.7524, 0.2499, 0.0858], ["In", 0.509, 0.4897, 0.0882], ["In", 0.7499, 0.7496, 0.0858], ["P", 0.1326, 0.3801, 0.0476], ["P", 0.3841, 0.1144, 0.039], ["P", 0.1272, 0.8712, 0.0518], ["P", 0.3859, 0.629, 0.05], ["P", 0.6277, 0.3705, 0.0379], ["P", 0.8865, 0.1217, 0.0425], ["P", 0.6423, 0.8832, 0.0368], ["P", 0.8619, 0.6128, 0.0401], ["In", 0.0209, 0.2473, 0.0036], ["In", 0.2706, 0.9591, 0.0037], ["In", 0.9965, 0.7567, 0.0087], ["In", 0.2431, 0.5281, 0.0092], ["In", 0.5352, 0.2147, 0.9928], ["In", 0.7966, 0.004, 0.9851], ["In", 0.5046, 0.7482, 0.0019], ["In", 0.716, 0.509, 0.9829], ["O", 0.2404, 0.0475, 0.6798], ["O", 0.7638, 0.6541, 0.7538], ["O", 0.3829, 0.6912, 0.9024], ["O", 0.7103, 0.1618, 0.8752], ["O", 0.3767, 0.8493, 0.6437], ["Ho", 0.3095, 0.2632, 0.8296], ["O", 0.5719, 0.6121, 0.9675], ["O", 0.9502, 0.7932, 0.5667], ["O", 0.3349, 0.1648, 0.5073], ["O", 0.8971, 0.3784, 0.5523], ["O", 0.0024, 0.5822, 0.6283], ["Ho", 0.5011, 0.2583, 0.5107], ["O", 0.0076, 0.5692, 0.7226], ["Ho", 0.5633, 0.0408, 0.8023], ["O", 0.6117, 0.4542, 0.7543], ["O", 0.9439, 0.8315, 0.7856], ["Ho", 0.0544, 0.2067, 0.7943], ["O", 0.4717, 0.6986, 0.5771], ["O", 0.9739, 0.9521, 0.6319], ["Ho", 0.8644, 0.9999, 0.7683], ["O", 0.2358, 0.6353, 0.7223], ["O", 0.0306, 0.1875, 0.6641], ["O", 0.1698, 0.086, 0.5657], ["Ho", 0.7428, 0.4995, 0.8828], ["Ho", 0.5407, 0.5125, 0.564], ["O", 0.9187, 0.6191, 0.4978], ["Ho", 0.0401, 0.765, 0.6302], ["O", 0.8037, 0.8724, 0.4938], ["O", 0.0547, 0.6743, 0.9006], ["O", 0.4432, 0.8106, 0.7272], ["O", 0.5831, 0.7116, 0.8069], ["O", 0.7266, 0.9432, 0.8082], ["Ho", 0.0741, 0.7817, 0.8422], ["Ho", 0.7844, 0.266, 0.8235], ["O", 0.5301, 0.2955, 0.6807], ["Ho", 0.2014, 0.2484, 0.6665], ["Ho", 0.3691, 0.6928, 0.6791], ["Ho", 0.2462, 0.4838, 0.7658], ["O", 0.375, 0.9244, 0.5625], ["O", 0.1595, 0.3727, 0.6171], ["O", 0.5725, 0.579, 0.8746], ["Ho", 0.5295, 0.8765, 0.6014], ["Ho", 0.0522, 0.0082, 0.69], ["O", 0.634, 0.3836, 0.6068], ["O", 0.1398, 0.6236, 0.4624], ["O", 0.6658, 0.3864, 0.9318], ["O", 0.4233, 0.5788, 0.511], ["O", 0.1593, 0.8605, 0.5911], ["Ho", 0.2772, 0.9994, 0.614], ["Ho", 0.3706, 0.7703, 0.7852], ["O", 0.8344, 0.5764, 0.9377], ["Ho", 0.7675, 0.7696, 0.5552], ["O", 0.6082, 0.8787, 0.5381], ["Ho", 0.1285, 0.5276, 0.6743], ["Ho", 0.2553, 0.2617, 0.5648], ["Ho", 0.6372, 0.4375, 0.6699], ["O", 0.921, 0.3686, 0.7911], ["O", 0.4006, 0.9057, 0.4687], ["O", 0.4088, 0.3867, 0.8719], ["Ho", 0.4187, 0.9835, 0.6968], ["O", 0.892, 0.078, 0.929], ["O", 0.6819, 0.1395, 0.9672], ["O", 0.8217, 0.1896, 0.5019], ["O", 0.3985, 0.5897, 0.7817], ["O", 0.8025, 0.39, 0.6967], ["Ho", 0.0277, 0.4711, 0.8421], ["O", 0.1217, 0.6393, 0.9799], ["Ho", 0.2257, 0.7622, 0.9311], ["Ho", 0.7932, 0.9975, 0.6364], ["O", 0.4266, 0.3419, 0.5646], ["Ho", 0.4799, 0.7678, 0.5095], ["Ho", 0.7758, 0.7507, 0.8102], ["Ho", 0.2851, 0.9979, 0.8407], ["Ho", 0.5076, 0.4796, 0.8201], ["Ho", 0.084, 0.0335, 0.9175], ["O", 0.6436, 0.373, 0.8428], ["O", 0.9947, 0.1224, 0.7425], ["O", 0.4441, 0.8956, 0.8292], ["Ho", 0.2856, 0.7284, 0.5794], ["O", 0.7115, 0.8475, 0.6125], ["O", 0.1128, 0.4142, 0.899], ["O", 0.6209, 0.6648, 0.4755], ["O", 0.606, 0.1269, 0.4704], ["O", 0.2995, 0.4621, 0.9558], ["O", 0.3731, 0.378, 0.4719], ["Ho", 0.9871, 0.2814, 0.4989], ["O", 0.1078, 0.61, 0.8056], ["O", 0.4769, 0.0847, 0.7468], ["O", 0.1303, 0.1808, 0.9612], ["O", 0.3287, 0.1868, 0.6198], ["O", 0.5172, 0.0345, 0.6416], ["O", 0.1091, 0.157, 0.4707], ["O", 0.2049, 0.8401, 0.7955], ["Ho", 0.7714, 0.2489, 0.5786], ["Ho", 0.0488, 0.4743, 0.5793], ["Ho", 0.0188, 0.5101, 0.9421], ["O", 0.0734, 0.9293, 0.5025], ["O", 0.8846, 0.8476, 0.9697], ["O", 0.717, 0.8242, 0.8821], ["Ho", 0.8088, 0.0019, 0.8704], ["O", 0.1578, 0.3647, 0.8098], ["O", 0.0703, 0.8232, 0.6928], ["Ho", 0.8747, 0.7502, 0.912], ["O", 0.4366, 0.2461, 0.9422], ["Ho", 0.0784, 0.7262, 0.7484], ["O", 0.9562, 0.8924, 0.8772], ["O", 0.2646, 0.7754, 0.5081], ["O", 0.6807, 0.1805, 0.7762], ["Ho", 0.8568, 0.4951, 0.746], ["O", 0.7668, 0.1852, 0.6392], ["O", 0.2153, 0.1237, 0.8002], ["O", 0.8855, 0.3934, 0.4629], ["O", 0.455, 0.1421, 0.8429], ["O", 0.1532, 0.9194, 0.9595], ["O", 0.7081, 0.5966, 0.5583], ["O", 0.8366, 0.0576, 0.57], ["O", 0.8583, 0.6257, 0.8498], ["O", 0.9257, 0.3571, 0.9677], ["O", 0.2301, 0.6507, 0.6364], ["Ho", 0.5363, 0.2728, 0.7459], ["Ho", 0.5835, 0.6341, 0.7443], ["Ho", 0.547, 0.2542, 0.8887], ["O", 0.1581, 0.6054, 0.5504], ["Ho", 0.8115, 0.252, 0.9302], ["O", 0.1414, 0.3722, 0.5251], ["Ho", 0.7883, 0.4955, 0.5124], ["O", 0.8408, 0.0214, 0.7009], ["O", 0.6117, 0.1681, 0.5585], ["O", 0.6116, 0.4174, 0.5078], ["O", 0.2065, 0.3869, 0.7093], ["O", 0.9089, 0.1111, 0.8228], ["Ho", 0.2668, 0.9845, 0.5135], ["Ho", 0.5149, 0.2185, 0.6188], ["Ho", 0.5399, 0.7624, 0.8697], ["Ho", 0.7123, 0.0321, 0.5181], ["Ho", 0.0103, 0.9792, 0.5668], ["Ho", 0.45, 0.5288, 0.9232], ["O", 0.3642, 0.8282, 0.9758], ["O", 0.1918, 0.886, 0.8802], ["O", 0.22, 0.1462, 0.8834], ["O", 0.5314, 0.5933, 0.6808], ["Ho", 0.8709, 0.2155, 0.6929], ["O", 0.8718, 0.3659, 0.8761], ["Ho", 0.2525, 0.5127, 0.4993], ["Ho", 0.2466, 0.2914, 0.9283], ["Ho", 0.0587, 0.7349, 0.5144], ["O", 0.3988, 0.3534, 0.7822]]}, "structure_after_r2scan": {"lattice_angstrom": [[11.81, 0.0, 0.0], [0.0, 11.81, 0.0], [0.0, 0.0, 33.252]], "sites_fractional": [["In", 0.0203, 0.0088, 0.449], ["In", 0.2522, 0.2438, 0.4524], ["In", 0.988, 0.5274, 0.4426], ["In", 0.2583, 0.7566, 0.4441], ["In", 0.4954, 0.0123, 0.4361], ["In", 0.7449, 0.241, 0.4469], ["In", 0.5103, 0.5081, 0.4589], ["In", 0.7362, 0.7645, 0.4485], ["P", 0.1228, 0.3806, 0.4058], ["P", 0.3646, 0.1374, 0.3978], ["P", 0.1287, 0.8785, 0.4011], ["P", 0.3848, 0.6223, 0.4044], ["P", 0.6231, 0.3792, 0.4057], ["P", 0.8775, 0.1182, 0.4035], ["P", 0.6243, 0.8818, 0.398], ["P", 0.8606, 0.6445, 0.3995], ["In", 0.0033, 0.2529, 0.3586], ["In", 0.2507, 0.0016, 0.3543], ["In", 0.0009, 0.753, 0.3553], ["In", 0.2507, 0.5001, 0.3589], ["In", 0.5033, 0.2574, 0.3564], ["In", 0.7539, 0.0023, 0.355], ["In", 0.4993, 0.7482, 0.3562], ["In", 0.7478, 0.4993, 0.357], ["P", 0.125, 0.125, 0.3108], ["P", 0.375, 0.375, 0.3108], ["P", 0.125, 0.625, 0.3108], ["P", 0.375, 0.875, 0.3108], ["P", 0.625, 0.125, 0.3108], ["P", 0.875, 0.375, 0.3108], ["P", 0.625, 0.625, 0.3108], ["P", 0.875, 0.875, 0.3108], ["In", 0.0, 0.0, 0.2664], ["In", 0.25, 0.25, 0.2664], ["In", 0.0, 0.5, 0.2664], ["In", 0.25, 0.75, 0.2664], ["In", 0.5, 0.0, 0.2664], ["In", 0.75, 0.25, 0.2664], ["In", 0.5, 0.5, 0.2664], ["In", 0.75, 0.75, 0.2664], ["P", 0.125, 0.375, 0.222], ["P", 0.375, 0.125, 0.222], ["P", 0.125, 0.875, 0.222], ["P", 0.375, 0.625, 0.222], ["P", 0.625, 0.375, 0.222], ["P", 0.875, 0.125, 0.222], ["P", 0.625, 0.875, 0.222], ["P", 0.875, 0.625, 0.222], ["In", 0.0, 0.25, 0.1776], ["In", 0.25, 0.0, 0.1776], ["In", 0.0, 0.75, 0.1776], ["In", 0.25, 0.5, 0.1776], ["In", 0.5, 0.25, 0.1776], ["In", 0.75, 0.0, 0.1776], ["In", 0.5, 0.75, 0.1776], ["In", 0.75, 0.5, 0.1776], ["P", 0.125, 0.125, 0.1332], ["P", 0.375, 0.375, 0.1332], ["P", 0.125, 0.625, 0.1332], ["P", 0.375, 0.875, 0.1332], ["P", 0.625, 0.125, 0.1332], ["P", 0.875, 0.375, 0.1332], ["P", 0.625, 0.625, 0.1332], ["P", 0.875, 0.875, 0.1332], ["In", 0.9988, 0.0023, 0.0897], ["In", 0.2579, 0.244, 0.0866], ["In", 0.9908, 0.5057, 0.0877], ["In", 0.252, 0.7469, 0.0919], ["In", 0.5087, 0.9928, 0.0852], ["In", 0.7522, 0.2487, 0.0846], ["In", 0.5077, 0.4897, 0.0875], ["In", 0.7484, 0.75, 0.0846], ["P", 0.1291, 0.3824, 0.0467], ["P", 0.382, 0.1142, 0.0384], ["P", 0.1215, 0.8678, 0.0503], ["P", 0.3813, 0.6268, 0.049], ["P", 0.6241, 0.3683, 0.0366], ["P", 0.8848, 0.1207, 0.0398], ["P", 0.639, 0.8813, 0.0345], ["P", 0.857, 0.6105, 0.0385], ["In", 0.0133, 0.2568, 0.0012], ["In", 0.269, 0.9558, 0.0041], ["In", 0.988, 0.756, 0.0061], ["In", 0.2351, 0.5317, 0.0068], ["In", 0.5319, 0.2138, 0.9903], ["In", 0.7942, 0.0029, 0.9814], ["In", 0.4984, 0.7445, 0.0001], ["In", 0.7078, 0.5005, 0.9798], ["O", 0.2271, 0.0416, 0.6774], ["O", 0.7511, 0.6372, 0.7546], ["O", 0.3678, 0.6959, 0.9008], ["O", 0.7, 0.1605, 0.8735], ["O", 0.3663, 0.8384, 0.6415], ["Ho", 0.2932, 0.248, 0.8279], ["O", 0.5599, 0.6057, 0.9649], ["O", 0.9431, 0.7885, 0.5665], ["O", 0.3284, 0.1588, 0.5081], ["O", 0.889, 0.3739, 0.553], ["O", 0.9958, 0.5781, 0.6271], ["Ho", 0.4938, 0.2542, 0.5107], ["O", 0.9982, 0.5616, 0.72], ["Ho", 0.5472, 0.0356, 0.7992], ["O", 0.5908, 0.4412, 0.7572], ["O", 0.9297, 0.8229, 0.7783], ["Ho", 0.0363, 0.1993, 0.7915], ["O", 0.4655, 0.6956, 0.5764], ["O", 0.9652, 0.9452, 0.6309], ["Ho", 0.8535, 0.9905, 0.7656], ["O", 0.2255, 0.6248, 0.7215], ["O", 0.0173, 0.1804, 0.6626], ["O", 0.1633, 0.0799, 0.5651], ["Ho", 0.7254, 0.4935, 0.88], ["Ho", 0.5354, 0.5091, 0.5627], ["O", 0.9197, 0.6075, 0.5007], ["Ho", 0.0344, 0.7598, 0.6292], ["O", 0.7944, 0.8686, 0.4951], ["O", 0.0336, 0.6743, 0.8995], ["O", 0.4192, 0.8084, 0.7252], ["O", 0.5702, 0.7201, 0.8029], ["O", 0.7136, 0.9412, 0.8054], ["Ho", 0.0553, 0.768, 0.8409], ["Ho", 0.7669, 0.2602, 0.8208], ["O", 0.5209, 0.2902, 0.679], ["Ho", 0.1865, 0.2435, 0.6635], ["Ho", 0.3597, 0.6855, 0.6789], ["Ho", 0.2368, 0.4708, 0.7631], ["O", 0.3674, 0.9183, 0.5617], ["O", 0.1466, 0.3696, 0.6166], ["O", 0.5535, 0.5752, 0.8704], ["Ho", 0.5199, 0.8718, 0.6005], ["Ho", 0.0422, 0.0016, 0.6882], ["O", 0.6255, 0.3791, 0.6056], ["O", 0.136, 0.6194, 0.464], ["O", 0.6585, 0.3785, 0.9297], ["O", 0.417, 0.5745, 0.5112], ["O", 0.1522, 0.8573, 0.5909], ["Ho", 0.2746, 0.9975, 0.6126], ["Ho", 0.3618, 0.7621, 0.7835], ["O", 0.8195, 0.5709, 0.9346], ["Ho", 0.759, 0.7684, 0.5552], ["O", 0.5993, 0.8754, 0.5383], ["Ho", 0.1211, 0.5225, 0.6725], ["Ho", 0.247, 0.2546, 0.5624], ["Ho", 0.6275, 0.4304, 0.6682], ["O", 0.9083, 0.3573, 0.7885], ["O", 0.3932, 0.9024, 0.4696], ["O", 0.389, 0.3759, 0.8709], ["Ho", 0.4002, 0.977, 0.6951], ["O", 0.8895, 0.0733, 0.9237], ["O", 0.6795, 0.1385, 0.9645], ["O", 0.8096, 0.1898, 0.5046], ["O", 0.3888, 0.5817, 0.7811], ["O", 0.7878, 0.3817, 0.6971], ["Ho", 0.0156, 0.4559, 0.8393], ["O", 0.1146, 0.6417, 0.9763], ["Ho", 0.2122, 0.7684, 0.9299], ["Ho", 0.7888, 0.9923, 0.6342], ["O", 0.4184, 0.3357, 0.5643], ["Ho", 0.4714, 0.7642, 0.5101], ["Ho", 0.7663, 0.7496, 0.8074], ["Ho", 0.2607, 0.9803, 0.8366], ["Ho", 0.4872, 0.4629, 0.8194], ["Ho", 0.0847, 0.0494, 0.9181], ["O", 0.6273, 0.3657, 0.8426], ["O", 0.9824, 0.1137, 0.74], ["O", 0.425, 0.8922, 0.8272], ["Ho", 0.2801, 0.7272, 0.5805], ["O", 0.7011, 0.8457, 0.612], ["O", 0.1016, 0.4159, 0.8967], ["O", 0.6093, 0.6655, 0.4758], ["O", 0.5984, 0.1229, 0.4719], ["O", 0.2916, 0.464, 0.9535], ["O", 0.3658, 0.3733, 0.4737], ["Ho", 0.9773, 0.2768, 0.5003], ["O", 0.0813, 0.602, 0.8044], ["O", 0.4608, 0.0782, 0.7441], ["O", 0.1246, 0.1934, 0.9581], ["O", 0.3154, 0.1862, 0.6183], ["O", 0.4861, 0.0312, 0.638], ["O", 0.0998, 0.1545, 0.4725], ["O", 0.1944, 0.8286, 0.7962], ["Ho", 0.7597, 0.2433, 0.5774], ["Ho", 0.0414, 0.4712, 0.5783], ["Ho", 0.0074, 0.5156, 0.9385], ["O", 0.0683, 0.9218, 0.503], ["O", 0.8777, 0.8443, 0.9656], ["O", 0.6891, 0.83, 0.8838], ["Ho", 0.7921, 0.997, 0.8667], ["O", 0.1442, 0.3552, 0.8073], ["O", 0.0628, 0.8168, 0.6915], ["Ho", 0.8484, 0.7448, 0.9084], ["O", 0.4286, 0.242, 0.9407], ["Ho", 0.0671, 0.7171, 0.7464], ["O", 0.9119, 0.8609, 0.8626], ["O", 0.2595, 0.7706, 0.5092], ["O", 0.6578, 0.1781, 0.7755], ["Ho", 0.8513, 0.4869, 0.7444], ["O", 0.7578, 0.1783, 0.6375], ["O", 0.1949, 0.1124, 0.7991], ["O", 0.8791, 0.3882, 0.4642], ["O", 0.4477, 0.1416, 0.8394], ["O", 0.1549, 0.9299, 0.9577], ["O", 0.7005, 0.5954, 0.5572], ["O", 0.8289, 0.0502, 0.5692], ["O", 0.8287, 0.6248, 0.8494], ["O", 0.9141, 0.359, 0.9641], ["O", 0.2208, 0.6471, 0.6364], ["Ho", 0.5182, 0.2657, 0.7441], ["Ho", 0.5719, 0.6174, 0.7458], ["Ho", 0.535, 0.248, 0.8866], ["O", 0.1545, 0.6016, 0.5514], ["Ho", 0.8039, 0.2494, 0.9261], ["O", 0.1332, 0.3689, 0.5249], ["Ho", 0.7847, 0.4892, 0.5139], ["O", 0.828, 0.0167, 0.6988], ["O", 0.6009, 0.1631, 0.5589], ["O", 0.6062, 0.413, 0.5085], ["O", 0.1962, 0.3792, 0.7069], ["O", 0.8922, 0.1061, 0.8193], ["Ho", 0.2595, 0.9777, 0.5134], ["Ho", 0.5008, 0.2161, 0.6172], ["Ho", 0.5255, 0.761, 0.8656], ["Ho", 0.7033, 0.0275, 0.5185], ["Ho", 0.0045, 0.9718, 0.5663], ["Ho", 0.4364, 0.5356, 0.9207], ["O", 0.3543, 0.8221, 0.9751], ["O", 0.1602, 0.8877, 0.8791], ["O", 0.213, 0.1462, 0.8815], ["O", 0.5201, 0.5828, 0.6823], ["Ho", 0.8585, 0.2073, 0.6912], ["O", 0.8575, 0.3628, 0.872], ["Ho", 0.2465, 0.5097, 0.5004], ["Ho", 0.2444, 0.2993, 0.9244], ["Ho", 0.0554, 0.7287, 0.5157], ["O", 0.3789, 0.3439, 0.7803]]}, "definitions": "The barrier for holes is the channel's valence edge less the insulator's, and that for electrons is the insulator's conduction edge less the channel's. By our own rule, the glass's valence edge passes over one filled level for every 20 anions, which in oxides usually puts it 0.2 to 0.7 eV under the highest, and with nitrogen can put it further. Its conduction edge passes over up to as many empty levels that are spread over fewer than ten atoms.", "run_times": ["r²SCAN and HSE06 on the channel's crystal in our DFT code (8 atoms): 28 s on 16 vCPUs (AMD EPYC).", "melt, quench and vibrations of the glass with PET-MAD, 6 runs (95 atoms): 888 to 1,069 s each on 4 vCPUs (Intel Xeon).", "r²SCAN relaxation of the glass in our DFT code, 6 runs (95 atoms): 86 to 418 s each on 16 vCPUs (AMD EPYC).", "levels of the glass in our DFT code, once with HSE06 and twice with dielectric-dependent PBE0, 6 runs (95 atoms): 182 to 625 s each on 16 vCPUs (AMD EPYC, Intel Xeon).", "melt and quench of the insulator on the channel with PET-MAD, 10 runs (235 atoms): 545 to 1,820 s each on 16 vCPUs (AMD EPYC, Intel Xeon).", "r²SCAN relaxation of the stack in our DFT code, 10 runs (235 atoms): 311 to 745 s each on 16 vCPUs (AMD EPYC, Intel Xeon)."]}